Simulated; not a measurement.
{"material": "amorphous Sn₇₁W₁₆Mg₁₃ oxide", "nominal_atomic_percent": {"Mg": 4.29, "O": 67.0, "Sn": 23.43, "W": 5.28}, "how_its_cells_were_made": "The learned potential PET-MAD-S 1.6 cooled 6 melts of about 99 atoms (starting temperature 3200 to 3600 K) at 69 to 79 K/ps, with its pressure corrected to DFT's, to 45% of their starting temperature, and then to 300 K in a few ps. VASP, in r²SCAN+rVV10 without spin, then relaxed each glass's atoms and volume at 0 K. Springs kept the hot anions from pairing. So fast a quench leaves more disorder than a real glass has, and the composition may really crystallise or unmix.", "cells": 6, "density": {"method": "The volume that VASP's r²SCAN+rVV10 gave after the learned potential's quench.", "known_error": "It was 4% from the measured density (root mean square) in 45 oxide glasses and dense films.", "g_per_cm3": 6.27}, "thermal_conductivity": {"method": "Calculated by the harmonic theory of Allen and Feldman, in r²SCAN+rVV10 without spin, by our plane-wave PAW DFT code. That relaxed each cell's atoms again at its volume, to 0.003 eV/Å, and found its force constants by perturbation theory, at 500 eV and Γ. They were interpolated to 4×4×4 wavevectors, with the long-ranged forces of the Born charges. A mode's diffusivity sums its couplings to the others by the heat flux, and we gave that sum's delta function a Gaussian's standard deviation of 1.1 to 1.2 meV, which is four spacings of the lower half of the modes. The modes have Bose–Einstein statistics, and the structure is frozen at every temperature. Anharmonicity, the long free paths of sound waves, any electrons' heat and a film's interfaces are left out.", "known_error": "It usually reads low, and it failed its check on films. For about 55 bulk oxide glasses at room temperature, it gave a median 0.8 of the measured value, and 0.65 to 1.1 for eight in ten. About a quarter of those were measured as diffusivities, which we multiplied by our own heat capacities. For 19 oxide and nitride films the median was 0.8 too, but that range was 0.5 to 1.6, and it predicted the changes between one laboratory's films no better than assuming none. In–Zn and In–Ga–Zn oxides read 0.45 to 0.75, and no oxide of Hf or Zr could be checked. Other temperatures are nearly unchecked, and the cold values can be much lower still, as Si₃N₄'s was at 100 K.", "numerical_tests": "In tests on three to fourteen oxide cells each, other k-points, a higher cutoff or HSE06 moved the value at 300 K by under 2%. Twice the atoms moved Al₂O₃'s by 2%, and SiO₂'s by −1 ± 8%. VASP's force constants, with our own sum, agreed within 3% in two cells.", "cautions": ["Some of these results are doubtful; see the notes after them."], "at_300_k_w_per_m_k": 0.717, "its_standard_error_over_the_cells": 0.01, "by_cell_at_300_k_w_per_m_k": {"1": 0.678, "2": 0.736, "3": 0.689, "4": 0.765, "5": 0.717, "6": 0.718}, "thermal_diffusivity_at_300_k_mm2_per_s": 0.304, "by_temperature_w_per_m_k": {"100 K": 0.384, "150 K": 0.516, "200 K": 0.607, "250 K": 0.671, "300 K": 0.717, "400 K": 0.775, "500 K": 0.807, "600 K": 0.826}, "notes_on_the_results": {"cautions": ["In cell 5, some interpolated modes away from Γ are imaginary, and are left out."]}}, "minimum_thermal_conductivity": {"method": "Cahill and Pohl's formula, for comparison, with the speeds of sound from Voigt's averages of VASP's r²SCAN+rVV10 elastic constants. For those a learned potential proposed how the ions follow a strain.", "known_error": "For about 75 oxides and nitrides, the value at 300 K was a median 1.0 times the measured one, and 0.7 to 1.6 for eight in ten. Such cells' Young's moduli average about a fifth under the measured ones, so the speeds are probably a tenth low.", "longitudinal_and_transverse_speeds_km_per_s": [4.87, 2.59], "at_300_k_w_per_m_k": 0.91, "at_high_temperature_w_per_m_k": 1.0}, "thermodynamics": {"method": "Our harmonic sums over the same r²SCAN+rVV10 modes of our DFT code, at constant volume.", "known_error": "They weren't checked against measurements. They leave out anharmonicity, expansion, the glass transition and the configurational entropy.", "heat_capacity_j_per_g_k": {"100 K": 0.157, "150 K": 0.235, "200 K": 0.296, "250 K": 0.342, "300 K": 0.377, "400 K": 0.422, "500 K": 0.448, "600 K": 0.464}, "vibrational_entropy_at_300_k_j_per_k_and_mole_of_atoms": 19.6, "zero_point_energy_mev_per_atom": 70.8}, "vibrations": {"method": "Our sums over the same harmonic r²SCAN+rVV10 modes and Allen–Feldman diffusivities of our DFT code, with the cells pooled. A participation ratio is 1 where all atoms share a mode's energy equally.", "known_error": "They weren't checked against measurements. In four cells of various glasses, VASP's wavenumbers agreed within about 5 cm⁻¹ (root mean square). So small a cell describes the lowest band poorly, and overstates a localised mode's participation ratio.", "columns": ["per cent of the modes", "their mean diffusivity in mm²/s", "per cent of the conductivity at 300 K", "their mean participation ratio at Γ", "per cent of the infrared intensity at Γ, by the Born charges of every cell"], "by_wavenumber_per_cm": {"0 to 100": [9.0, 0.557, 22.0, 0.24, 1.0], "100 to 200": [18.6, 0.374, 29.5, 0.34, 5.5], "200 to 300": [16.7, 0.292, 19.2, 0.39, 11.4], "300 to 400": [13.6, 0.216, 10.4, 0.32, 15.7], "400 to 500": [12.5, 0.202, 7.7, 0.26, 16.5], "500 to 600": [9.9, 0.209, 5.3, 0.2, 16.8], "600 to 700": [8.2, 0.199, 3.4, 0.17, 13.8], "700 to 800": [6.5, 0.172, 1.9, 0.13, 9.8], "800 to 900": [3.1, 0.129, 0.5, 0.07, 6.4], "900 to 1000": [1.6, 0.049, 0.1, 0.04, 2.7], "1000 to 1100": [0.4, 0.009, 0.0, 0.03, 0.3]}}, "dielectric_response": {"method": "Perturbation theory in r²SCAN+rVV10 by our DFT code, on a shifted 2×2×2 mesh, with the ions' part from the harmonic modes at Γ. One soft mode can dominate that part in a cell, so these are medians over every cell.", "known_error": "These weren't themselves checked against measurements. In 356 oxide cells both constants were a median 2% above those of a method in VASP, whose static constant erred by about 25% against measured oxides. That one was 1.6 to 1.8 times too high for five of nine films with much La or Zr, and only 0.4 to 0.6 of the four highest measured constants, those of Nb₂O₅, SrTa₂O₆, LaLuO₃ and a bismuth borate.", "electronic_dielectric_constant": 4.06, "static_dielectric_constant": 14.2, "mean_born_charges_e": {"Mg": 2.24, "O": -2.02, "Sn": 4.16, "W": 5.2}}, "run_times": ["r²SCAN+rVV10 relaxation, perturbation theory with a field and Allen–Feldman sums in our DFT code, 6 runs (97 to 101 atoms): 525 to 702 s each on 16 vCPUs (AMD EPYC)."]}